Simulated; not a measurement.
{"material": "amorphous SiO₂/largely crystalline HfO₂ with an oxide layer of 75% Al and 25% P", "family": "dipole layers between amorphous silica and largely crystalline hafnia", "design": {"dopant": "Al", "codopant": "P", "share": 25}, "added_cations_1e14_per_cm2": {"Al": 5.44, "P": 1.81}, "method": "Learned potentials made this structure. NEP89 quenched the two films, and PET-MAD relaxed them, and then, with every mass set to 25 u, melted the middle of the stack at 5000 K, held it at 3200 K for 4.5 ps, cooled it to 1400 K in 9 ps and then to 100 K, and relaxed it. r²SCAN at 500 eV (PAW, Γ point, dipole correction) then relaxed it for up to 12 steps, towards 0.12 eV/Å. Atoms tagged 0 stayed where the potentials put them, and those tagged 2 moved as one body. The undoped stacks' and crystalline oxides' values were calculated beforehand in the DFT code, with the same PAW files. A threshold shift is the vacuum step of a blank, which is the same stack with a layer of HfO₂, less this stack's. In trials with P alone, no chain of bonds joined the silica to the hafnia in 3 of 16 cells. The shift of such a cell is that of two separate faces with the oxide between them, and not of a bonded gate stack.", "check_against_measurements": "This method missed its check: for six elements, differences between mean shifts were 0.32 V off, where 0.25 was allowed and predicting no change gives 0.44. That supports a large change's direction, and not its size. The other quantities are unchecked. Measured with Al alone, in other stacks: +40 mV for each 10¹⁴/cm² (Suarez-Segovia et al., IEEE Electron Device Letters), and +0.12 V for 0.56 nm of its oxide (Zheng et al., IEEE Transactions on Electron Devices, 2022). No measured shift was compared for P.", "limits": "There is no silicon channel, gate metal or fixed charge, and the layer was put at the interface by hand. The potentials have no explicit long-range electrostatics. PET-MAD's energies favour large dipoles more than r²SCAN's do, so it probably exaggerates differences between layers. The slab's free faces can set its gap. The melt's height is fixed by an assumed volume for each oxide, which the added thickness mostly repeats.", "note": "This is one small glass. Its step scatters from glass to glass by 0.6 to 1.2 V, depending on the layer, so only the mean of many is a prediction. A state's shares are as the DFT code divides it among the atoms, and another division would give other shares.", "zero_of_the_shifts": "The blank only adds HfO₂ to HfO₂, which should shift nothing, yet its vacuum step lies 0.26 ± 0.05 V from that of the stack with no layer, for an unknown cause. So the zero of these shifts is unsure by about that much, and those from the blank were mostly more negative than the measured ones.", "threshold_shift_of_all_cells_V": {"mean": 0.041, "standard_error": 0.094, "cells": 127, "mean_from_the_stack_with_no_layer": 0.302}, "r2SCAN": {"vacuum_step_hafnia_less_silica_eV": -1.281, "slab_gap_eV": 4.272, "highest_filled_state_shares": {"O": 0.96, "Si": 0.02, "Hf": 0.0, "Al": 0.02, "P": 0.0}, "lowest_empty_state_shares": {"O": 0.4, "Si": 0.0, "Hf": 0.6, "Al": 0.0, "P": 0.0}, "threshold_shift_V": -0.56, "largest_force_left_eV_per_angstrom": 0.071, "dopants": {"Al": {"effective_coordination_number": 3.95, "oxygen_bond_angstrom": 1.786, "share_of_its_oxygens_on_Si": 0.5, "share_of_its_oxygens_on_Hf": 0.38}, "P": {"effective_coordination_number": 3.95, "oxygen_bond_angstrom": 1.534, "share_of_its_oxygens_on_Si": 0.12, "share_of_its_oxygens_on_Hf": 0.5}}, "Si_O_Si_bridges": 42, "oxygens_on_one_Si": 12, "O_O_bonds": 0}, "structure_from_the_learned_potentials": {"cell_angstrom": [10.5, 10.5, 29.0], "elements": "O Si O Si O O Si Si O Si O Si O O O O Si O O O O Si Si O O O Si O O O O O Si O O O O Si O O O O Si O O Si Si Si O O O Si O O Si O O O O O O Si Si O O O O O Si Si Si Si O Hf O O Hf O O O Hf Hf O O O Hf O Hf O Hf O O Hf O O O O Hf O O O O O Hf Hf O O Hf Hf O O Hf Hf O Hf O O Hf O O O O O O O O Hf O Hf O Hf O O O O O O Hf O O O Hf Hf Hf O O O Al O P O Al O Al Al O O O O O Al O O Al P O", "tags": "0011100001111100010101111001100101010111011010111111001101100000000000111122222221121211112122221211111121212222222221211112222111221212111121111111111111111111111111", "positions_angstrom": [[10.264, 2.8, 5.39], [2.263, 7.018, 6.934], [5.446, 3.434, 9.806], [7.262, 0.622, 13.29], [4.138, 7.598, 10.421], [3.798, 2.827, 8.179], [10.419, 5.594, 7.43], [8.931, 3.667, 5.899], [3.517, 6.931, 5.931], [6.48, 6.726, 13.788], [7.486, 3.95, 11.023], [4.088, 2.596, 9.742], [7.64, 1.837, 12.267], [4.433, 1.02, 10.073], [2.628, 7.058, 8.515], [5.298, 7.05, 7.755], [6.586, 6.3, 8.347], [3.985, 9.159, 12.446], [7.691, 7.498, 8.412], [8.594, 7.267, 10.787], [1.378, 5.684, 6.751], [1.066, 0.541, 12.663], [4.946, 8.413, 11.5], [9.234, 2.452, 9.912], [0.834, 0.208, 11.048], [4.754, 1.205, 6.238], [3.985, 2.627, 6.575], [6.077, 9.364, 10.664], [10.471, 1.711, 13.047], [5.816, 10.239, 8.208], [1.142, 0.468, 6.02], [2.597, 0.96, 13.022], [9.658, 3.0, 8.46], [3.385, 9.526, 14.98], [2.437, 2.69, 6.026], [8.206, 1.05, 14.544], [10.167, 6.987, 8.206], [6.04, 4.589, 10.736], [3.073, 3.246, 10.826], [9.33, 3.471, 14.661], [7.506, 3.908, 5.112], [1.458, 8.243, 10.472], [5.836, 0.264, 9.716], [3.308, 9.922, 7.33], [7.054, 1.266, 9.887], [5.055, 7.336, 6.168], [0.637, 9.565, 9.94], [9.066, 7.656, 9.267], [6.282, 5.911, 9.866], [5.664, 0.524, 13.587], [9.56, 9.174, 9.639], [3.232, 4.604, 11.756], [1.452, 8.335, 6.426], [1.031, 9.946, 8.426], [2.605, 7.162, 10.107], [7.908, 9.801, 12.592], [5.306, 8.948, 5.944], [2.436, 5.778, 10.931], [7.423, 5.473, 13.552], [5.923, 6.235, 5.302], [10.247, 4.506, 8.612], [1.723, 9.815, 7.005], [6.281, 4.722, 5.874], [6.855, 5.044, 7.363], [4.933, 3.802, 5.946], [8.547, 2.899, 7.281], [9.44, 5.187, 6.208], [0.447, 2.175, 7.875], [0.943, 2.064, 6.305], [4.836, 10.209, 6.903], [9.642, 1.912, 14.469], [7.866, 2.374, 10.79], [2.232, 4.916, 18.342], [0.522, 9.422, 18.493], [0.622, 6.411, 23.824], [0.617, 8.853, 23.886], [9.372, 2.465, 23.463], [2.368, 6.46, 21.866], [4.118, 6.41, 23.823], [2.369, 1.213, 21.882], [2.368, 7.706, 23.455], [4.356, 9.298, 18.687], [5.893, 0.172, 18.164], [9.368, 9.185, 22.073], [9.163, 5.604, 18.069], [5.871, 2.465, 23.463], [4.15, 2.496, 19.935], [6.006, 1.568, 19.721], [4.238, 0.029, 20.271], [2.323, 6.281, 19.76], [5.866, 6.464, 21.865], [1.163, 4.125, 16.151], [0.621, 5.048, 22.347], [2.369, 3.931, 22.066], [7.62, 8.853, 23.888], [0.62, 3.61, 23.882], [7.624, 0.121, 20.171], [9.369, 7.709, 23.456], [7.806, 2.671, 19.841], [6.224, 8.319, 19.177], [2.442, 10.193, 18.494], [0.036, 1.11, 15.572], [5.962, 3.058, 18.239], [9.533, 6.524, 19.688], [4.119, 10.3, 22.364], [0.566, 5.356, 20.317], [9.372, 6.461, 21.869], [7.907, 4.072, 18.226], [7.62, 10.301, 22.366], [5.871, 3.936, 22.068], [7.621, 1.168, 23.841], [2.37, 2.463, 23.464], [0.619, 10.3, 22.364], [9.373, 3.931, 22.064], [7.623, 5.047, 22.345], [0.623, 1.166, 23.84], [4.117, 8.851, 23.884], [9.527, 1.607, 19.667], [4.121, 1.165, 23.839], [2.388, 7.111, 15.251], [4.143, 5.136, 20.175], [6.152, 7.535, 12.317], [0.567, 0.02, 20.198], [5.87, 9.189, 22.076], [7.623, 3.61, 23.878], [5.87, 1.217, 21.882], [5.869, 7.707, 23.455], [9.173, 8.419, 19.173], [7.675, 9.535, 18.401], [5.452, 5.658, 17.951], [4.119, 5.047, 22.347], [2.368, 9.186, 22.073], [7.557, 5.503, 20.06], [9.37, 1.212, 21.883], [3.875, 7.649, 19.74], [7.618, 6.413, 23.818], [2.68, 4.532, 13.264], [2.457, 1.351, 19.708], [0.816, 2.562, 19.68], [9.626, 3.036, 18.012], [4.119, 3.608, 23.88], [4.054, 3.838, 18.372], [2.505, 5.034, 15.187], [5.705, 6.5, 19.74], [3.624, 8.242, 17.069], [0.978, 7.574, 19.049], [5.312, 6.372, 14.83], [5.604, 5.301, 16.216], [2.577, 2.458, 17.926], [8.373, 7.796, 15.652], [7.377, 7.955, 14.451], [1.01, 3.49, 17.844], [9.353, 8.95, 15.642], [0.212, 9.936, 15.155], [3.956, 10.493, 13.549], [4.875, 4.911, 11.84], [7.211, 4.55, 16.243], [9.066, 6.451, 15.47], [7.532, 7.995, 16.913], [4.094, 4.355, 16.197], [7.655, 8.494, 11.569], [1.334, 9.11, 16.357], [9.415, 0.216, 18.13], [8.377, 4.855, 14.91], [2.726, 8.485, 15.861], [0.68, 9.718, 13.527]]}, "structure_after_r2SCAN": {"cell_angstrom": [10.5, 10.5, 29.0], "elements": "O Si O Si O O Si Si O Si O Si O O O O Si O O O O Si Si O O O Si O O O O O Si O O O O Si O O O O Si O O Si Si Si O O O Si O O Si O O O O O O Si Si O O O O O Si Si Si Si O Hf O O Hf O O O Hf Hf O O O Hf O Hf O Hf O O Hf O O O O Hf O O O O O Hf Hf O O Hf Hf O O Hf Hf O Hf O O Hf O O O O O O O O Hf O Hf O Hf O O O O O O Hf O O O Hf Hf Hf O O O Al O P O Al O Al Al O O O O O Al O O Al P O", "tags": "0011100001111100010101111001100101010111011010111111001101100000000000111122222221121211112122221211111121212222222221211112222111221212111121111111111111111111111111", "positions_angstrom": [[10.264, 2.8, 5.39], [2.263, 7.018, 6.934], [5.487, 3.389, 9.781], [7.488, 0.602, 13.284], [4.18, 7.621, 10.414], [3.798, 2.827, 8.179], [10.419, 5.594, 7.43], [8.931, 3.667, 5.899], [3.517, 6.931, 5.931], [6.71, 6.691, 13.728], [7.521, 3.917, 11.005], [4.117, 2.567, 9.734], [7.843, 1.853, 12.302], [4.469, 0.993, 10.076], [2.628, 7.058, 8.515], [5.298, 7.05, 7.755], [6.586, 6.3, 8.347], [4.172, 9.104, 12.508], [7.691, 7.498, 8.412], [8.646, 7.215, 10.765], [1.378, 5.684, 6.751], [1.338, 0.532, 12.595], [5.058, 8.362, 11.494], [9.276, 2.423, 9.902], [1.015, 0.206, 10.997], [4.754, 1.205, 6.238], [3.985, 2.627, 6.575], [6.162, 9.327, 10.643], [10.715, 1.666, 12.992], [5.816, 10.239, 8.208], [1.142, 0.468, 6.02], [2.869, 0.973, 12.923], [9.658, 3.0, 8.46], [3.65, 9.586, 14.996], [2.437, 2.69, 6.026], [8.474, 0.987, 14.521], [10.167, 6.987, 8.206], [6.08, 4.546, 10.708], [3.115, 3.231, 10.819], [9.568, 3.419, 14.6], [7.506, 3.908, 5.112], [1.482, 8.21, 10.472], [5.873, 0.239, 9.725], [3.308, 9.922, 7.33], [7.092, 1.226, 9.958], [5.055, 7.336, 6.168], [0.686, 9.546, 9.942], [9.082, 7.652, 9.257], [6.301, 5.881, 9.856], [5.896, 0.505, 13.594], [9.59, 9.164, 9.679], [3.297, 4.585, 11.74], [1.452, 8.335, 6.426], [1.031, 9.946, 8.426], [2.651, 7.156, 10.108], [8.089, 9.803, 12.517], [5.306, 8.948, 5.944], [2.51, 5.766, 10.922], [7.631, 5.424, 13.481], [5.923, 6.235, 5.302], [10.247, 4.506, 8.612], [1.723, 9.815, 7.005], [6.281, 4.722, 5.874], [6.855, 5.044, 7.363], [4.933, 3.802, 5.946], [8.547, 2.899, 7.281], [9.44, 5.187, 6.208], [0.447, 2.175, 7.875], [0.943, 2.064, 6.305], [4.836, 10.209, 6.903], [9.902, 1.864, 14.418], [7.936, 2.35, 10.807], [2.542, 4.955, 18.262], [0.83, 9.445, 18.435], [0.942, 6.466, 23.747], [0.937, 8.908, 23.809], [9.692, 2.52, 23.386], [2.688, 6.515, 21.789], [4.438, 6.465, 23.746], [2.689, 1.268, 21.805], [2.688, 7.761, 23.378], [4.674, 9.318, 18.631], [6.206, 0.189, 18.091], [9.688, 9.24, 21.996], [9.456, 5.639, 17.994], [6.191, 2.52, 23.386], [4.45, 2.526, 19.869], [6.308, 1.59, 19.64], [4.563, 0.069, 20.195], [2.638, 6.32, 19.681], [6.186, 6.519, 21.788], [1.412, 4.152, 16.107], [0.941, 5.103, 22.271], [2.689, 3.986, 21.989], [7.94, 8.908, 23.811], [0.94, 3.665, 23.805], [7.947, 0.155, 20.086], [9.689, 7.764, 23.379], [8.108, 2.702, 19.764], [6.552, 8.329, 19.085], [2.759, 10.213, 18.437], [0.333, 1.075, 15.5], [6.259, 3.07, 18.17], [9.848, 6.555, 19.61], [4.439, 10.355, 22.287], [0.887, 5.393, 20.24], [9.692, 6.516, 21.792], [8.209, 4.1, 18.154], [7.94, 10.356, 22.289], [6.191, 3.991, 21.992], [7.94, 1.223, 23.764], [2.69, 2.518, 23.387], [0.939, 10.355, 22.288], [9.693, 3.986, 21.987], [7.943, 5.102, 22.268], [0.943, 1.221, 23.763], [4.437, 8.906, 23.807], [9.822, 1.626, 19.588], [4.44, 1.22, 23.762], [2.699, 7.138, 15.197], [4.455, 5.17, 20.098], [6.296, 7.493, 12.276], [0.882, 0.061, 20.127], [6.19, 9.244, 21.999], [7.943, 3.665, 23.802], [6.19, 1.272, 21.805], [6.188, 7.762, 23.378], [9.479, 8.452, 19.115], [7.985, 9.553, 18.313], [5.77, 5.669, 17.881], [4.439, 5.102, 22.27], [2.688, 9.241, 21.996], [7.877, 5.532, 19.996], [9.69, 1.267, 21.806], [4.207, 7.682, 19.688], [7.938, 6.468, 23.742], [2.784, 4.53, 13.26], [2.762, 1.378, 19.631], [1.116, 2.592, 19.608], [9.924, 3.058, 17.945], [4.439, 3.663, 23.803], [4.356, 3.857, 18.31], [2.763, 5.051, 15.172], [6.022, 6.524, 19.666], [3.93, 8.238, 17.031], [1.282, 7.597, 18.972], [5.562, 6.37, 14.796], [5.881, 5.281, 16.153], [2.872, 2.483, 17.863], [8.674, 7.775, 15.52], [7.646, 7.915, 14.338], [1.305, 3.514, 17.796], [9.681, 8.888, 15.43], [0.536, 9.907, 15.077], [4.19, 10.496, 13.531], [4.936, 4.877, 11.821], [7.489, 4.54, 16.173], [9.327, 6.408, 15.359], [7.876, 8.042, 16.795], [4.37, 4.349, 16.143], [7.762, 8.493, 11.528], [1.619, 9.093, 16.328], [9.731, 0.232, 18.042], [8.629, 4.817, 14.816], [3.022, 8.498, 15.835], [1.03, 9.692, 13.459]]}, "run_times": ["melt and quench of 2 cells with the learned potential PET-MAD, 64 runs (166 atoms): 2,057 to 5,194 s each on 4 vCPUs (AMD EPYC, Intel Xeon).", "r²SCAN relaxation, 127 runs (166 atoms): 99 to 726 s each on 16 vCPUs (AMD EPYC, Intel Xeon).", "HSE06 single point, 4 runs (166 atoms): 439 to 823 s each on 16 vCPUs (AMD EPYC, Intel Xeon)."]}